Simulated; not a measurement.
{"formula": "ErH2", "space_group": "Fm-3m", "property": "orbital make-up of the electronic states", "method": {"name": "r²SCAN, with Löwdin's projections of the states", "program": "our DFT code", "known_error": "In our tests on 61 crystals, our DFT code and VASP agreed within 0.05 eV on a centre and 1 point on a share nine times in ten, but another choice of orbitals often changes a share by 10 to 60% of itself, and typically moves a centre by 0.1 eV, or by 0.3 for an early metal's d and 0.7 for a metal's p."}, "notes": ["Our DFT code projects the states on free atoms' orbitals, made orthogonal by Löwdin's method, and our own script averages over energy, so counts and shares are approximate.", "A shell's centre is the mean energy of the middle 80% of its filled states, over all its element's atoms, and its marks are the means around their 10% and 90% points. Its count includes its share of the bonds, so a formally empty shell has one too.", "Energies are from the Fermi level, and states are counted down to −12 eV, or −17 for Er 5d. A shell may have gaps between its marks, so its centre is a mean and needn't be a level. Weight in a distant band can pull a mark far out, and the centre too.", "Densities of states are of both spins, and are converged to about 5%, except beside narrow peaks and in dips. Those at the Fermi level are averaged over about 0.1 eV, so beside a steep edge they take in its tail.", "The rest of the states lies in shells that aren't named, such as most elements' outer s, or in no orbital, as between the atoms. Most metals' empty p shells aren't projected on, so their neighbours' counts and shares take in part of that weight.", "The d shell of Er is wide enough to take in part of the neighbours' states, so its weight in the filled states and at the Fermi level can be too high.", "The remaining notes are on the crystal's structure and ground state.", "Er is calculated as trivalent, with its 4f electrons held in the core, so their moment and levels are left out. Its PAW file is pslibrary's, regenerated with an added f projector that was set by agreement with VASP."], "structure": {"cell": {"a": 5.1}, "sites": [["Er", "4a", 0, 0, 0], ["H", "8c", 0.25, 0.25, 0.25]], "relaxed_in": "r²SCAN", "starting_structure": "a measured one from the Crystallography Open Database"}, "values": {"filled_shells": {"Er 5d": {"electrons_per_atom": 2.2, "centre_eV": -3.33, "lower_mark_eV": -6.1, "upper_mark_eV": -0.4}, "H 1s": {"electrons_per_atom": 1.1, "centre_eV": -5.27, "lower_mark_eV": -7.1, "upper_mark_eV": -4.1}}, "states_at_the_fermi_level_per_eV_per_atom": 0.2, "mean_states_per_eV_per_atom_in_ranges_from_the_fermi_level": {"−1.5 to 0 eV": 0.2, "−0.3 to 0 eV": 0.2, "0 to 0.3 eV": 0.19, "0 to 1.5 eV": 0.17}, "shares_at_the_fermi_level_percent": {"Er 5d": 92, "H 1s": 2, "the rest": 6}, "states_at_the_fermi_level_per_eV_per_atom_of_its_element": {"Er 5d": 0.54, "H 1s": 0.005}}, "ground_state": {"method": "r²SCAN", "program": "our DFT code", "energy_above_hull_meV_per_atom": 0, "magnetic_order_without_4f_moments": "none"}, "notes_on_the_results": {"notes": ["Within 1.5 eV of the Fermi level the density of states, per eV and atom and averaged over about 0.1 eV, is highest (0.23) at −0.90 eV. Within 1.5 eV of the Fermi level it is lowest (0.10) at the lower end of that range."]}, "run_times": {"this_property": ["Our DFT code, r²SCAN single point with density of states (3 atoms, 12×12×12 k-mesh, 22×22×22 k-mesh for the density of states): 2 s on 4 vCPUs (AMD EPYC)."]}}